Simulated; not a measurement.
{"formula": "CsLi3At4", "space_group": "Pm", "property": "electric field gradients and quadrupole couplings", "method": {"name": "r²SCAN+rVV10", "program": "dft", "known_error": "In our tests on 74 crystals, 83 quadrupole couplings of various elements lay typically 10% from the measured ones, and within 25% four times in five, though small ones can be far off."}, "notes": ["The gradients are for atoms at rest. Vzz is the tensor's principal value of largest size. A coupling is the size of eQVzz/h, for the isotope's tabulated quadrupole moment Q (Stone, IAEA, INDC(NDS)-0833, 2021). A site's number counts its element's sites in the structure's order.", "Spin–orbit coupling is left out, which can move the gradients at and beside At. In our tests it moved some heavy elements' by next to nothing, and Bi's in Bi₂Se₃ by over half.", "The remaining notes are on the crystal's structure and ground state.", "Nearly all the compounds of At from which the hull is built are copies of like elements' compounds, so a missing competing phase is likelier than usual.", "Spin–orbit coupling, left out unless a result names it, is strong in At. In our r²SCAN tests it raised four astatides' formation energies by 0.2 eV per At atom, lowered KAtF₄'s by as much, and narrowed the astatides' gaps by up to 0.9 eV.", "The gap in r²SCAN+rVV10 is typically 20 to 30% too narrow, by our tests.", "With spin–orbit coupling a gap in r²SCAN+rVV10 is usually too narrow, so it needn't be nearer the real one than the gap without."], "caution": "Some of these results are doubtful; see the notes after them.", "structure": {"cell": {"a": 11.142, "b": 4.747, "c": 11.85, "beta": 92.56}, "sites": [["Cs", "1a", 0, 0, 0], ["Cs", "1a", 0.4398, 0, 0.1504], ["Li", "1a", 0.1112, 0, 0.3638], ["Li", "1a", 0.4895, 0, 0.5337], ["Li", "1a", 0.8475, 0, 0.6384], ["Li", "1b", 0.2004, 0.5, 0.6946], ["Li", "1b", 0.5638, 0.5, 0.8622], ["Li", "1b", 0.754, 0.5, 0.309], ["At", "1a", 0.2421, 0, 0.572], ["At", "1a", 0.6198, 0, 0.7423], ["At", "1a", 0.8616, 0, 0.3981], ["At", "1b", 0.1551, 0.5, 0.2352], ["At", "1b", 0.3155, 0.5, 0.9103], ["At", "1b", 0.5262, 0.5, 0.4071], ["At", "1b", 0.7182, 0.5, 0.0684], ["At", "1b", 0.9513, 0.5, 0.7352]], "relaxed_in": "r²SCAN+rVV10", "starting_structure": "a guess, made by putting other elements into another crystal's structure, with its cell estimated from like compounds, by learned potentials and a fit to DFT's volumes"}, "values": {"sites": {"Cs1": {"Vzz_1e21_V_per_m2": -1.52, "asymmetry": 0.35, "isotope": "133Cs", "quadrupole_coupling_size_MHz": 0.126, "highest_NQR_line_MHz": 0.027}, "Cs2": {"Vzz_1e21_V_per_m2": -1.86, "asymmetry": 0.17, "isotope": "133Cs", "quadrupole_coupling_size_MHz": 0.154, "highest_NQR_line_MHz": 0.033}, "Li1": {"Vzz_1e21_V_per_m2": 0.022, "asymmetry": 0.08, "Vzz_axis": "at 75° to its shortest bond (to At)", "isotope": "7Li", "quadrupole_coupling_size_MHz": 0.021, "highest_NQR_line_MHz": 0.011}, "Li2": {"Vzz_1e21_V_per_m2": -0.013, "asymmetry": 0.68, "Vzz_axis": "at 14° to its shortest bond (to At)", "isotope": "7Li", "quadrupole_coupling_size_MHz": 0.013, "highest_NQR_line_MHz": 0.007}, "Li3": {"Vzz_1e21_V_per_m2": 0.035, "asymmetry": 0.45, "Vzz_axis": "at 58° to its shortest bond (to At)", "isotope": "7Li", "quadrupole_coupling_size_MHz": 0.034, "highest_NQR_line_MHz": 0.017}, "Li4": {"Vzz_1e21_V_per_m2": 0.017, "asymmetry": 0.81, "Vzz_axis": "at 81° to its shortest bond (to At)", "isotope": "7Li", "quadrupole_coupling_size_MHz": 0.017, "highest_NQR_line_MHz": 0.009}, "Li5": {"Vzz_1e21_V_per_m2": 0.026, "asymmetry": 0.83, "Vzz_axis": "at 63° to its shortest bond (to At)", "isotope": "7Li", "quadrupole_coupling_size_MHz": 0.026, "highest_NQR_line_MHz": 0.014}, "Li6": {"Vzz_1e21_V_per_m2": 0.012, "asymmetry": 0.8, "Vzz_axis": "at 28° to its shortest bond (to At)", "isotope": "7Li", "quadrupole_coupling_size_MHz": 0.012, "highest_NQR_line_MHz": 0.007}, "At1": {"Vzz_1e21_V_per_m2": -4.32, "asymmetry": 0.1}, "At2": {"Vzz_1e21_V_per_m2": -11.3, "asymmetry": 0.92}, "At3": {"Vzz_1e21_V_per_m2": 6.18, "asymmetry": 0.55}, "At4": {"Vzz_1e21_V_per_m2": 25.9, "asymmetry": 0.27}, "At5": {"Vzz_1e21_V_per_m2": -21.8, "asymmetry": 1.0}, "At6": {"Vzz_1e21_V_per_m2": -21.8, "asymmetry": 0.37}, "At7": {"Vzz_1e21_V_per_m2": 24.9, "asymmetry": 0.91}, "At8": {"Vzz_1e21_V_per_m2": -15.0, "asymmetry": 0.8}}}, "ground_state": {"method": "r²SCAN+rVV10", "program": "dft", "energy_above_hull_meV_per_atom": 12, "magnetic_order": "none"}, "notes_on_the_results": {"notes": ["We haven't compared a gradient at At1, At2, At3, At4, At5, At6, At7 and At8 with measurement, so the known error doesn't cover it.", "Where the asymmetry is near 1, Vzz's sign and axis say little."]}, "run_times": {"this_property": ["r²SCAN+rVV10 single point with electric field gradients (16 atoms, 72 k-points): 43 s on 16 vCPUs (Intel Xeon)."]}}